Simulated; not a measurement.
{"formula": "ZnCoF5", "space_group": "C2/c", "property": "a calculation that gave no result", "of": {"calculation": "magnetocrystalline anisotropy", "settings": {"functional": "r2SCAN", "self-consistent": false}}, "method": {"name": "magnetocrystalline anisotropy, for the crystal as relaxed in r²SCAN+U (U = 2.3 eV on Co)", "program": "dft"}, "notes": ["The remaining notes are on the crystal's structure and ground state.", "In our tests on five chlorides and bromides, the gap in r²SCAN with a U was up to 1.5 eV too narrow. We have tested no fluoride, whose gap may be several eV too narrow.", "r²SCAN+U can choose the wrong magnetic order, or give one to a crystal that really has none."], "structure": {"cell": {"a": 8.427, "b": 6.114, "c": 7.343, "beta": 116.22}, "sites": [["Zn", "4e", 0, 0.4689, 0.25], ["Co", "4a", 0, 0, 0], ["F", "4e", 0, 0.1224, 0.25], ["F", "8f", 0.0297, 0.3057, 0.9587], ["F", "8f", 0.2399, 0.0445, 0.6351]], "relaxed_in": "r²SCAN+U (U = 2.3 eV on Co)", "starting_structure": "a calculated one from the Materials Project"}, "ground_state": {"method": "r²SCAN+U", "program": "dft", "energy_above_hull_meV_per_atom": 33, "magnetic_order": "antiferromagnetic"}, "notes_on_the_results": {"notes": ["The anisotropy is not settled, since the spins' response to spin–orbit coupling comes out unstable. An unstable response may be the method's fault, or the calculated collinear order may be no minimum."]}, "run_times": {"this_calculation": ["r²SCAN single point with force-theorem magnetic anisotropy, stopped by an error, 3 runs (28 atoms, 30 k-points, spin-polarised): 59 s to 1.7 min each on 16 vCPUs (AMD EPYC), summing to 3.8 min."]}}